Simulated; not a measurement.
{"formula": "Sr2NdCu2NbO8", "space_group": "I4/mcm", "property": "relaxed structure and formation energy", "method": {"name": "r²SCAN+U (U = 3 eV on Cu)", "program": "our DFT code", "known_error": "On oxides, oxysalts and halides of mono- and divalent Cu in our tests, each left out of the fit of its elements' energies, it missed measured formation enthalpies by 0.02 eV per atom on average. Its competing phases and elements may have used any of our builds. Put on one zero, their energies agreed within 0.13 meV per atom in nine of ten, but about one magnetic run in fifty ended in another state."}, "notes": ["A learned potential took the relaxation's first steps, and DFT finished it. No distortion of lower symmetry was looked for, except any that an order of spins or orbitals brings, so the crystal may be unstable against one.", "The hull is built from a list of measured and predicted phases of these elements, in the same method. Most of those were relaxed by a learned potential and then loosely by DFT, which in a few left the potential's cell as it was.", "The energies of the metals with a U, and of O₂, F₂ and Cl₂, each have a shift that is fitted to measured formation enthalpies.", "A label such as O1 counts that element's sites, in the structure's order.", "Nd is calculated as trivalent, with its 4f electrons held in the core, so their moment and levels are left out. Its PAW file is pslibrary's, regenerated with an added f projector that was set by agreement with VASP.", "Holding 4f in the core leaves false steps in formation energy from one lanthanide to the next. In our tests against measurement, and relative to La₂O₃, the sesquioxides in plain r²SCAN are bound too weakly by 0.4 eV for each Pr, 0.25 for Nd and 0.1 for Sm, and too strongly by up to 0.1 for Tb to Er and 0.2 for Tm. Gd's and Lu's, with 4f in the valence, are 0.15 and 0.2 too weak on that scale. The steps are smaller in alloys. The energy above the hull mostly cancels these steps. A frozen 4f shell overstates the lanthanides' contraction. In our r²SCAN tests against measured cells, insulators' volumes were typically 2% too large with Pr or Nd and 1 to 2% too small with Dy to Tm, against 0.5% too large with Y, La or Lu.", "In our tests on ten oxides and oxychlorides of divalent Cu, the gap in r²SCAN with a U missed measured ones by 0.4 eV on average, and was from 1.0 too narrow to 0.4 too wide.", "r²SCAN+U can choose the wrong magnetic order, or give one to a crystal that really has none."], "caution": "Some of these results are doubtful; see the notes after them.", "structure": {"cell": {"a": 5.496, "c": 23.461}, "sites": [["Sr", "8g", 0, 0.5, 0.099], ["Nd", "4b", 0, 0.5, 0.25], ["Cu", "8f", 0, 0, 0.1769], ["Nb", "4c", 0, 0, 0], ["O", "8f", 0, 0, 0.0829], ["O", "8h", 0.1858, 0.6858, 0], ["O", "16l", 0.2483, 0.7483, 0.3157]], "relaxed_in": "r²SCAN+U (U = 3 eV on Cu)", "before_relaxation": {"source": "a calculated one from the Open Quantum Materials Database", "space_group": "I4/mcm", "cell": {"a": 5.485, "c": 23.401}, "sites": [["Sr", "8g", 0, 0.5, 0.0996], ["Nd", "4b", 0, 0.5, 0.25], ["Cu", "8f", 0, 0, 0.1778], ["Nb", "4c", 0, 0, 0], ["O", "8f", 0, 0, 0.0843], ["O", "8h", 0.1784, 0.6784, 0], ["O", "16l", 0.244, 0.744, 0.3157]]}}, "values": {"formation_energy_eV_per_atom": -2.663, "energy_above_hull_meV_per_atom": 0, "band_gap_eV": 1.28, "gap_is_direct": false, "least_direct_gap_eV": 1.63, "density_g_per_cm3": 6.26, "volume_Å3_per_atom": 12.66, "magnetic_order_without_4f_moments": "antiferromagnetic", "kind_of_order_is_decided_in_this_method": true, "net_moment_without_4f_moments_μB_per_formula_unit": 0.0, "dimensions_of_bonding": 3, "is_polar": false, "nearest_neighbours_Å": {"Cu–O": 1.95, "Nb–O": 1.95, "Nd–O": 2.47, "Sr–O": 2.74}, "neighbours": {"Sr": "10 O at 2.74 to 2.80 Å [2 more O at 3.37 Å]", "Nd": "8 O (4 at 2.47 and 4 at 2.49 Å) [NdO₈ cube]", "Cu": "5 O (4 at 1.95 and 1 at 2.21 Å) [CuO₅ square pyramid]", "Nb": "6 O (2 at 1.95 and 4 at 2.01 Å) [NbO₆ octahedron]", "O1": "1 Nb at 1.95 Å, 1 Cu at 2.21 Å (Nb–O–Cu 180°) and 4 Sr at 2.77 Å", "O2": "2 Nb at 2.01 Å (151° apart) and 2 Sr at 2.74 Å", "O3": "2 Cu at 1.95 Å (170° apart), 2 Nd at 2.47 and 2.49 Å and 2 Sr at 2.78 and 2.80 Å"}, "shortest_distances_of_other_pairs_Å": {"Nd–Cu": 3.24, "Sr–Cu": 3.3, "Cu–Cu": 3.43, "Sr–Nd": 3.54, "Sr–Nb": 3.6, "Sr–Sr": 3.89, "Nd–Nd": 3.89, "Nb–Nb": 3.89}, "lowest_mixture_of_other_formulas": [{"formula": "Sr5Nb4O15", "space_group": "P-3c1", "share_of_atoms": 0.429, "formation_energy_eV_per_atom": -3.308, "structure_is_from": "the Materials Project"}, {"formula": "Nd2CuO4", "space_group": "I4/mmm", "share_of_atoms": 0.25, "formation_energy_eV_per_atom": -2.898, "structure_is_from": "the Materials Project"}, {"formula": "SrCuO2", "space_group": "Cmcm", "share_of_atoms": 0.214, "formation_energy_eV_per_atom": -1.993, "structure_is_from": "the Materials Project"}, {"formula": "CuO", "space_group": "C2/c", "share_of_atoms": 0.107, "formation_energy_eV_per_atom": -0.813, "structure_is_from": "the Materials Project"}], "energy_above_that_mixture_meV_per_atom": -7}, "notes_on_the_results": {"notes": ["Through its 10 O, Sr shares faces with 4 Sr, 1 Nd and 4 Cu, edges with 1 Sr and 4 Nb, and corners with 4 Sr and 4 Nd. Through its 8 O, Nd shares faces with 2 Sr, edges with 4 Nd and 8 Cu, and corners with 8 Sr. Through its 5 O, Cu shares faces with 4 Sr, edges with 4 Nd, and corners with 4 Cu (Cu–O–Cu 170°) and 1 Nb. Through its 6 O, Nb shares edges with 8 Sr, and corners with 2 Cu and 4 Nb (Nb–O–Nb 151°).", "The formation energy is relative to fcc Sr (ferromagnetic in r²SCAN, unlike the real metal; the moments lower that metal by about 8 meV per Sr atom), double hcp Nd, Cu's fitted energy, bcc Nb and O₂'s fitted energy.", "No other structure of this formula was found to lie lower.", "Occupations of the d shells' natural orbitals, out of 1 for each spin, with U = 3 eV on Cu: Cu, majority 1.00 × 3, 0.98, 0.97 and minority 1.00 × 3, 0.97, 0.42.", "The electrons with a U may settle in several states, and this is the lowest that a search found in this cell.", "The band gap is indirect, from the zone-boundary point k = (0.5, 0, 0.5) to the zone-boundary point k = (0.5, 0.5, 0). The least direct gap lies at the zone-boundary point k = (0.5, 0.5, 0). Here k is in the reciprocal axes of the conventional cell."]}, "run_times": {"relaxation_and_ground_state": ["The learned potential PET-OMat, first guess at the structure, which DFT may not use (28 atoms): 8 s on 4 vCPUs (AMD EPYC).", "Our DFT code, r²SCAN+U single point, 5 runs (28 atoms): from 17 s (72 k-points, light settings) to 27 s (25 k-points, spin-polarised) on 4 vCPUs (AMD EPYC), summing to 1.9 min.", "Our DFT code, r²SCAN+U single point, 15 runs (spin-polarised): from 14 s (28 atoms, 72 k-points, light settings) to 44 s (56 atoms, 36 k-points, light settings) on 16 vCPUs (AMD EPYC), summing to 6.8 min.", "Our DFT code, r²SCAN+U search for the lowest filling of the orbitals, 2 runs (28 atoms, 9 k-points, spin-polarised, light settings): 22 s to 4.7 min each on 4 vCPUs (AMD EPYC).", "Our DFT code, r²SCAN+U relaxation, 2 runs (28 atoms, spin-polarised, 6 steps): 41 s (100 k-points) and 54 s (243 k-points) on 16 vCPUs (AMD EPYC).", "Our DFT code, r²SCAN+U single point with band energies, 2 runs (28 atoms, 100 k-points, spin-polarised): 30 s (bands at 27 k-points) and 35 s (bands at 41 k-points) on 16 vCPUs (AMD EPYC).", "Together these used 3.0 vCPU-hours."]}}